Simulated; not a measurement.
{"property": "how strain changes a hop's barrier", "host": "3C-SiC", "formula": "SiC", "defect": "an interstitial Ru", "symbol": "Ru_i", "method": "Plane-wave PAW DFT, in a supercell of 256 sites with one k-point away from Γ, Gaussian smearing of 0.01 eV and no symmetry, at 0 K and without vibrations, dispersion or spin–orbit coupling. The starts are the lowest form and the highest saddle of the lowest path for long-range travel that a search with elastic bands had found in r²SCAN, without strain and with an older build. r²SCAN relaxed the atoms to 0.005 eV/Å without strain, and to 0.01 at each strain of the series. The saddle, to twice those forces, came from a minimum-mode search that tested its curvature and order once but not its ends, and was mostly followed by relaxations across that mode and our own Newton steps along it. HSE06 and PBEsol each moved the atoms again, without strain. Each method has its own lattice and elastic constants, and its cutoff's middle is 450 eV in r²SCAN, 390 eV in HSE06 and 390 eV in PBEsol. Each relaxed cell was searched for lower electronic states. A strained one starts from the unstrained structure and magnetic order, so another form may come lower under strain. Dipoles come from the stress less the perfect supercell's, averaged over the defect's own symmetry. Charged formation energies have Kumagai and Oba's correction, with r²SCAN's static permittivity and its slope in the strain. Their dipoles take the band edge's own slope, in place of the program's estimated offset. A barrier is a plain difference of energies.", "known_error": "This kind missed its check against measurements. The main methods missed five measured migration volumes, all small, by 93% of their mean size on average. Only one was in a host with a gap, germanium, where r²SCAN has the right sign but over twice the size. No saddle's anisotropy was checked. A migration volume can depend on the supercell's size, mostly in oxides and Ge. In r²SCAN a larger supercell changed 13 of 77 migration volumes by over 10% and 0.5 Å³, with a median of 19% among those. Ten of them were among the 32 in oxides, and two among the five in Ge.", "definitions": "Strain and stress are positive in tension. The conventional cell's a lies along x and its b in the plane of x and y, and tensors are listed as xx, yy, zz, yz, xz and xy. The elastic dipole is minus the formation energy's slope in the strain, with the atoms' chemical potentials fixed. The relaxation volume is that energy's slope in the pressure, where 1 Å³ is 6.24 meV/GPa. It's the crystal's change of volume at a fixed number of sites. An atom's listed neighbours are only its nearest, and may leave out bonds that are over about a tenth longer. A charged defect's values depend on where its electrons go, and have the Fermi level tied to the valence band's top unless they name the conduction band. Where a strain splits either edge, dipoles and slopes take its mean. The barrier is the saddle's energy over the lowest form's, which needn't lie beside it, and leaves out the defect's formation. The migration dipole is the saddle's less the mean over the lowest form's orientations, and a positive migration volume means that pressure raises the barrier. Under biaxial strain the crystal is a film on the named plane with a free face, and under uniaxial stress a bar along the named direction with free sides, both by linear elasticity. Slopes are for the printed orientation under each equivalent plane or direction. The series takes at each sign the one that lowers the energy most, as if the defect could turn, and does so for the form and the saddle separately, so it gives the easiest copy of this hop, which needn't be enough for long-range travel. The barrier's slopes hold only while a strain splits the lowest form's orientations by less than kT.", "notes": ["Another saddle on the path lay within 0.15 eV of this one, and could become the highest under strain.", "This charge needn't be the stable one at a given Fermi level."], "host_crystal": {"space_group": "F-43m", "a_b_c_Å": {"r²SCAN": [4.357, 4.357, 4.357], "HSE06": [4.349, 4.349, 4.349], "PBEsol": [4.356, 4.356, 4.356]}, "volume_per_atom_Å3": {"r²SCAN": 10.34, "HSE06": 10.28, "PBEsol": 10.33}, "bulk_modulus_GPa": {"r²SCAN": 226, "HSE06": 232, "PBEsol": 221}, "elastic_constants_in_r²SCAN_GPa": {"C11": 413, "C12": 133, "C44": 260}, "band_gap_eV": {"r²SCAN": 1.72, "HSE06": 2.22, "PBEsol": 1.24}, "gap_under_pressure_meV_per_GPa": {"r²SCAN": -2.8, "HSE06": -2.6, "PBEsol": -4.0}}, "lowest_form": {"charge": 2, "net_spin_μB": 0, "structure_in_r²SCAN": {"point_group_within_0.04_Å": "-43m", "in_words": "One Ru lies between the sites, with 4 Si at 2.15 Å and 6 C at 2.21 Å.", "nearest_atoms_Å": ["Ru 0.00 0.00 0.00", "Si -1.24 -1.24 1.24", "Si 1.24 1.24 1.24", "Si 1.24 -1.24 -1.24", "Si -1.24 1.24 -1.24", "C 0.00 0.00 2.21", "C 0.00 0.00 -2.21", "C 0.00 -2.21 0.00", "C 2.21 0.00 0.00", "C -2.21 0.00 0.00", "C 0.00 2.21 0.00"]}, "Bader_charges_and_volumes_in_r²SCAN": "Ru -0.27 e and 12.5 Å³; the perfect host's C -2.89 e and 16.4 Å³; the perfect host's Si +2.89 e and 4.2 Å³", "elastic_dipole_eV": {"r²SCAN": [18.9, 18.9, 18.9, 0.0, 0.0, 0.0], "HSE06": [17.8, 17.8, 17.8, 0.0, 0.0, 0.0], "PBEsol": [17.6, 17.6, 17.6, 0.0, 0.0, 0.0]}, "relaxation_volume_Å3": {"r²SCAN": 13.3, "HSE06": 12.3, "PBEsol": 12.8}, "relaxation_volume_with_the_Fermi_level_at_the_conduction_band_Å3": {"r²SCAN": 12.4, "HSE06": 11.5, "PBEsol": 11.5}}, "saddle": {"charge": 2, "net_spin_μB": 0, "structure_in_r²SCAN": {"point_group_within_0.04_Å": "m", "in_words": "One Ru lies between the sites, with 3 C at 2.00 to 2.10 Å, 1 Si at 2.13 Å and 3 Si at 2.43 to 2.47 Å. One Si lies between the sites, with 2 C at 1.74 to 1.86 Å and 1 Ru at 2.13 Å. A site of Si, which in the perfect crystal has 4 neighbours at a mean 1.89 Å, is empty, with 4 C at 2.12 to 2.27 Å from its middle. The host's other largest moves are C by 0.39 Å.", "nearest_atoms_Å": ["Si -0.24 -1.08 0.24", "Ru 0.41 0.84 -0.41", "C -1.47 -1.11 1.47", "C 1.07 -1.04 -1.07", "C 1.07 1.45 1.38", "C -1.38 1.45 -1.07", "Si 2.08 0.26 -2.08", "Si 2.12 2.51 0.21", "Si -0.21 2.51 -2.12"]}, "Bader_charges_and_volumes_in_r²SCAN": "Ru -0.10 e and 14.9 Å³; Si +2.59 e and 5.3 Å³", "elastic_dipole_eV": {"r²SCAN": [24.6, 19.5, 24.6, -5.0, -2.1, 5.0], "HSE06": [24.2, 17.5, 24.2, -4.6, -2.7, 4.6], "PBEsol": [23.3, 18.1, 23.3, -4.6, -2.6, 4.6]}, "relaxation_volume_Å3": {"r²SCAN": 16.2, "HSE06": 15.2, "PBEsol": 15.6}, "relaxation_volume_with_the_Fermi_level_at_the_conduction_band_Å3": {"r²SCAN": 15.3, "HSE06": 14.3, "PBEsol": 14.4}}, "hop": {"largest_moves_between_its_ends": "Si by (0.1, -1.6, -0.1) Å and Ru by (-0.8, -0.7, 0.8) Å", "barrier_eV": {"r²SCAN": 3.15, "HSE06": 3.52, "PBEsol": 2.97}, "migration_dipole_eV": {"r²SCAN": [5.8, 0.6, 5.8, -5.0, -2.1, 5.0], "HSE06": [6.4, -0.3, 6.4, -4.6, -2.7, 4.6], "PBEsol": [5.7, 0.5, 5.7, -4.6, -2.6, 4.6]}, "migration_volume_Å3": {"r²SCAN": 2.9, "HSE06": 2.9, "PBEsol": 2.9}, "slopes_of_the_barrier": {"meV_per_%_of_biaxial_strain": {"(0 0 1), (1 0 0)": {"r²SCAN": -27, "HSE06": -18, "PBEsol": -22}, "(0 1 0)": {"r²SCAN": -112, "HSE06": -129, "PBEsol": -111}}, "meV_per_%_of_strain_under_uniaxial_stress": {"[1 1 0], [0 1 -1]": {"r²SCAN": -61, "HSE06": -52, "PBEsol": -54}, "[1 -1 0], [0 1 1]": {"r²SCAN": 32, "HSE06": 34, "PBEsol": 31}, "[1 0 -1]": {"r²SCAN": -79, "HSE06": -94, "PBEsol": -83}, "[1 0 1]": {"r²SCAN": -40, "HSE06": -43, "PBEsol": -34}}}, "classical_rates_with_an_assumed_prefactor_of_1e13_per_s": {"at_400_°C": {"log10_of_hops_per_s": {"r²SCAN": -10.6, "HSE06": -13.3, "PBEsol": -9.2}, "factor_at_1_GPa_of_pressure": {"r²SCAN": 0.73, "HSE06": 0.74, "PBEsol": 0.73}, "range_of_the_methods_in_decades": 4.1}, "at_1000_°C": {"log10_of_hops_per_s": {"r²SCAN": 0.5, "HSE06": -0.9, "PBEsol": 1.2}, "factor_at_1_GPa_of_pressure": {"r²SCAN": 0.85, "HSE06": 0.85, "PBEsol": 0.85}, "range_of_the_methods_in_decades": 2.2}}}, "agreement_of_the_methods": "Each of the defect's volumes and slopes has 3 methods. Of the 11 that aren't close to zero, they agree on every sign, and their range is a median 8% of the largest size.", "series_in_r²SCAN": {"hydrostatic_pressure": {"volume_change_%": [-1.5, 0.0, 1.5], "pressure_GPa": [3.5, 0.0, -3.29], "lowest_form": {"mean_distance_from_Ru_to_its_4_nearest_Si_Å": [2.142, 2.15, 2.157]}, "saddle": {"mean_distance_from_Ru_to_its_3_nearest_C_Å": [2.029, 2.035, 2.039]}, "barrier_eV": [3.208, 3.149, 3.086]}, "biaxial_strain_on_(0 0 1)_unless_another_is_named": {"strain_%": [-2.0, -1.0, 0.0, 1.0, 2.0], "stress_GPa": [-9.86, -4.76, 0.0, 4.44, 8.59], "volume_change_per_unit_strain": 1.35, "lowest_form": {"mean_distance_from_Ru_to_its_4_nearest_Si_Å": [2.137, 2.143, 2.15, 2.157, 2.164]}, "saddle": {"plane": ["(0 0 1)", "(0 0 1)", null, "(0 1 0)", "(0 1 0)"], "mean_distance_from_Ru_to_its_3_nearest_C_Å": [2.031, 2.034, 2.035, 2.046, 2.058]}, "barrier_eV": [3.138, 3.16, 3.149, 3.031, 2.902]}, "uniaxial_stress_along_[1 1 0]_unless_another_is_named": {"strain_%": [-1.0, 0.0, 1.0], "stress_GPa": [-5.02, 0.0, 4.75], "volume_change_per_unit_strain": 0.72, "lowest_form": {"mean_distance_from_Ru_to_its_4_nearest_Si_Å": [2.146, 2.15, 2.153]}, "saddle": {"direction": ["[1 -1 0]", null, "[1 0 -1]"], "mean_distance_from_Ru_to_its_3_nearest_C_Å": [2.032, 2.035, 2.041]}, "barrier_eV": [3.112, 3.149, 3.072]}}, "run_times": ["r²SCAN relaxation and search for lower states of the perfect supercell, in the DFT code (256 atoms): 128 s on 8 vCPUs (AMD EPYC).", "r²SCAN relaxation and search for lower states, in the DFT code (257 atoms): 293 s on 8 vCPUs (AMD EPYC).", "r²SCAN relaxations and searches for lower states under strain of the perfect supercell, in the DFT code, 6 runs (256 atoms): 185 to 572 s each on 8 vCPUs (AMD EPYC).", "r²SCAN relaxations and searches for lower states under strain, in the DFT code (257 atoms): 1,763 s on 8 vCPUs (AMD EPYC).", "r²SCAN saddle search and search for lower states, in the DFT code (257 atoms): 1,488 s on 8 vCPUs (Intel Xeon).", "r²SCAN saddle searches and searches for lower states under strain, in the DFT code (257 atoms): 3,923 s on 8 vCPUs (Intel Xeon).", "HSE06 relaxation and search for lower states of the perfect supercell, in the DFT code (256 atoms): 32 s on one H200.", "HSE06 relaxation and search for lower states, in the DFT code (257 atoms): 30 s on one H200.", "HSE06 saddle search and search for lower states, in the DFT code (257 atoms): 44 s on one H200.", "PBEsol relaxation and search for lower states of the perfect supercell, in the DFT code (256 atoms): 73 s on 8 vCPUs (AMD EPYC).", "PBEsol relaxation and search for lower states, in the DFT code (257 atoms): 74 s on 8 vCPUs (AMD EPYC).", "PBEsol saddle search and search for lower states, in the DFT code (257 atoms): 138 s on 8 vCPUs (Intel Xeon)."]}